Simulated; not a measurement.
{"film": "amorphous HfSiO₄", "guest": "In", "charge": "+1", "method": "Plane-wave PAW DFT in our DFT code, at Γ, in fixed periodic cells with one added atom of the guest. Many starts were proposed by a learned potential, and r²SCAN found every structure here, with a cutoff of 330 eV, coarse grids and a held total spin. Energies are single points at those structures, with a free spin and the program's search for lower electronic states, in r²SCAN, r²SCAN+rVV10 and PBEsol at 570 eV, and in HSE06 and DD-PBE0 at 510 eV. (The cutoffs are smooth, and the program's warnings quote their upper ends, 10% higher.) Another method may prefer another site, spin or path than r²SCAN's. DD-PBE0 is PBE0 with 1/ε∞ of exact exchange, here 0.33. A full shell with a wide gap was tested for a magnetic state only in r²SCAN. There is no spin–orbit coupling, and no thermal or zero-point term. A cell's highest filled and lowest empty Kohn–Sham levels are given where they lie at the guest, shifted for its images, which can put them outside the gap.", "cells": "The film is modelled by 6 periodic cells, with no surface, which were chosen from 8 for a low energy, a wide gap and few dangling bonds. First the learned potential PET-MAD-S 1.6 quenched them from the melt at a median rate of about 70 K/ps, with springs to keep hot anions from pairing. r²SCAN, in an earlier build of our DFT code, then aged each by keeping whichever of over 100 local disturbances lowered it, and r²SCAN+rVV10 relaxed it to zero stress. This record uses 3 of them.", "check_against_measurements": "This film and charge haven't been checked. In the method's main check, which it missed, singly charged ions' barriers in SiO₂ and As₂Se₃ were about a quarter too low. Six looser comparisons were from 56% too low to 31% too high, and four disputed or doubtful measurements were missed by factors of 2 to 9.", "known_errors": "Cells' barriers scatter by a median 21% of their mean. A missed chain leaves a barrier too high, and a missed site too low. Searched twice as hard from another seed, 11 barriers under 2.8 eV moved by a mean of 7% (37% at worst). Higher ones are usually too high: 11 moved by a mean of 12% (39% at worst), mostly downwards. The RPA, at r²SCAN's structures, differed from 113 full shells' barriers by a mean of 4%, and VASP's r²SCAN from 14 barriers by 1%. In cells four times as large, 9 barriers at charge +1 moved by a mean of 1.4%, and 3 other saddles weren't found again. Real films have rarer and deeper traps, and other defects, than a few small cells do.", "film_alone": {"atoms_in_a_cell": {"Hf": 18, "O": 72, "Si": 18}, "density_g_per_cm3": 5.52, "r²SCAN_permittivity_at_Γ_as_a_median_of_three_cells": {"static": 8.7, "optical": 3.03}, "gap_at_Γ_eV": {"r²SCAN": 4.81, "r²SCAN+rVV10": 4.77, "PBEsol": 4.25, "HSE06": 5.96, "DD-PBE0": 7.52}}, "definitions": "A cell's barrier is the highest top on the lowest chain of hops found that takes the guest from its lowest site to a site at least 10 Å away, and counts from the lowest site. The search, in r²SCAN, pulled the guest from the low sites in many directions, ran elastic bands between some of them, converged the saddles that mattered, and relaxed to both sides of each. The other methods were run only at the first site and r²SCAN's one or two highest tops, so they can miss their own highest. It's that atom's own barrier, with no field and no other defect. The charge is the whole cell's, and the barrier has no correction for its images. The film's strain energy is that of its atoms as they stand, with the guest taken away, over the untouched film. Its lasting change compares the last site with the first, each emptied and relaxed. Two of the film's atoms count as bonded up to 0.33 Å over their covalent radii's sum, unless both are Si, Ge, B or P and they share two or more N, O or C neighbours. A bond is listed as broken or made only if their distance also changes by over 0.5 Å, and a metal's contacts with metals, Si or Ge aren't listed.", "this_charge's_mean_energy_over_the_stablest_at_mid-gap_eV": {"r²SCAN": 0.0, "HSE06": 0.0}, "mean_barrier_eV": {"r²SCAN": 2.75, "r²SCAN+rVV10": 2.73, "PBEsol": 2.53, "HSE06": 2.83, "DD-PBE0": 2.84}, "methods_spread_percent_of_r²SCAN's": 11, "methods_agree_on_the_cells'_order": true, "rates": {"about": "log₁₀ of the rate a second of such a move, from each method's mean barrier, with an assumed prefactor of 10¹³ a second, no field, and the film and the charge unchanged. An error of 0.2 eV is 1.5 powers of ten at 400 °C.", "100 °C": {"r²SCAN": -24.1, "r²SCAN+rVV10": -23.9, "PBEsol": -21.2, "HSE06": -25.2, "DD-PBE0": -25.4, "r²SCAN's_slowest_and_fastest_cells": [-26.7, -21.4]}, "400 °C": {"r²SCAN": -7.6, "r²SCAN+rVV10": -7.4, "PBEsol": -5.9, "HSE06": -8.2, "DD-PBE0": -8.3, "r²SCAN's_slowest_and_fastest_cells": [-9.0, -6.1]}}, "by_cell": {"cell 1": {"search": "20 paths that a learned potential proposed, 351 pulls and 8 bands met 78 sites and 56 converged saddles, in 10,783 force calls, of which the last 3,550 gained little or nothing.", "barrier_eV": {"r²SCAN": 2.76, "r²SCAN+rVV10": 2.71, "PBEsol": 2.58, "HSE06": 2.96, "DD-PBE0": 2.96}, "r²SCAN": {"lowest_site": {"film's_bonds_changed": "none", "neighbours_Å": "O 2.63", "guest's_Bader_charge_e": 0.93, "cell's_moment_μB": 0, "highest_filled_level": {"over_the_film's_valence_edge_eV": 0.3, "share_on_the_guest": 0.61}, "film's_strain_energy_eV": 0.25, "atoms_within_3.6_Å_of_the_guest_xyz": "O -0.25 -0.70 -2.52; O 0.04 1.84 2.14; O 1.65 -1.87 -1.44; O 2.45 0.03 1.59; O 2.60 1.40 -0.60; O -2.09 -1.20 1.91; O 0.50 -0.96 3.05; O -1.53 2.87 0.19; Si -1.33 2.65 1.77; O -2.15 1.14 -2.50; O 1.85 -2.78 1.11; Si 1.00 -1.68 -2.94"}, "highest_top": {"distance_from_the_lowest_site_Å": 7.2, "film's_bonds_changed_since_then": {"broken": {"Hf–O": 2, "Si–O": 1}, "made": {"Hf–O": 3}}, "neighbours_Å": "O 2.13, O 2.30, O 2.57, O 2.57, Hf 2.74", "guest's_Bader_charge_e": 0.9, "cell's_moment_μB": 0, "highest_filled_level": {"over_the_film's_valence_edge_eV": 0.92, "share_on_the_guest": 0.4}, "film's_strain_energy_eV": 1.48, "atoms_within_3.6_Å_of_the_guest_xyz": "O 0.15 -1.80 1.13; O 2.21 -0.49 0.40; O -2.56 -0.25 0.01; O 1.62 0.79 -1.84; Hf 0.31 2.39 -1.32; Si 1.75 -1.63 1.51; O -1.54 2.38 -0.31; Si -2.67 1.34 0.28; Si 2.89 0.14 -0.98; Hf -2.00 -2.04 1.29; O -0.17 0.69 3.13; O 1.36 2.92 0.23; O -0.84 1.42 -2.89; O -2.07 -2.69 -0.85; O 0.06 -2.68 -2.36; O -2.58 1.66 1.87"}, "hops": [{"top_eV": 1.39, "neighbours_at_the_top_Å": "O 2.36, O 2.60", "next_site_eV": 1.19, "neighbours_there_Å": "O 2.54, O 2.59, O 2.66, O 2.66, O 2.67", "guest_moves_Å": 3.7, "film's_largest_move_Å": 0.2, "lesser_sites_passed": 1}, {"top_eV": 1.88, "neighbours_at_the_top_Å": "O 2.22, O 2.54", "next_site_eV": 1.73, "neighbours_there_Å": "O 2.20, O 2.50, O 2.56, Hf 2.91", "guest_moves_Å": 1.8, "film's_largest_move_Å": 1.0, "lesser_sites_passed": 2}, {"top_eV": 2.76, "neighbours_at_the_top_Å": "O 2.13, O 2.30, O 2.57, O 2.57, Hf 2.74", "next_site_eV": 1.9, "neighbours_there_Å": "O 2.32, O 2.42, O 2.49, O 2.50, Hf 3.10", "guest_moves_Å": 3.5, "film's_largest_move_Å": 0.7}, {"top_eV": 2.69, "neighbours_at_the_top_Å": "O 2.45, O 2.50, O 2.55", "next_site_eV": 0.74, "neighbours_there_Å": "O 2.41, O 2.45, O 2.65", "guest_moves_Å": 3.8, "film's_largest_move_Å": 0.5}], "film's_bonds_changed_at_the_end": {"broken": {"Hf–O": 4, "Si–O": 1}, "made": {"Hf–O": 3}}, "lasting_change_in_the_film_eV": 0.0}}, "cell 2": {"search": "213 pulls and 9 bands met 34 sites and 14 converged saddles, in 5,878 force calls, of which the last 3,635 gained little or nothing.", "barrier_eV": {"r²SCAN": 2.55, "r²SCAN+rVV10": 2.53, "PBEsol": 2.28, "HSE06": 2.56, "DD-PBE0": 2.54}, "r²SCAN": {"lowest_site": {"film's_bonds_changed": {"broken": {"Hf–O": 1}}, "neighbours_Å": "O 2.39", "guest's_Bader_charge_e": 0.89, "cell's_moment_μB": 0, "highest_filled_level": {"over_the_film's_valence_edge_eV": 0.47, "share_on_the_guest": 0.56}, "film's_strain_energy_eV": 0.39, "atoms_within_3.6_Å_of_the_guest_xyz": "O -1.59 0.13 -1.78; O 2.27 1.44 -0.73; O 1.73 -0.60 -2.35; O -1.28 1.95 1.86; Si 2.82 0.02 -1.36; O 3.01 -0.91 -0.03; O -0.45 -0.20 3.18; O 1.33 -2.93 0.20; O -3.32 0.22 0.67; O -0.39 3.39 -0.16; Hf -2.47 0.42 2.43; O -2.50 -2.43 -0.30; Hf -3.33 -0.73 -1.00"}, "highest_top": {"distance_from_the_lowest_site_Å": 4.3, "film's_bonds_changed_since_then": {"broken": {"Hf–O": 1}, "made": {"Hf–O": 1}}, "neighbours_Å": "O 2.36, O 2.40, O 2.62", "guest's_Bader_charge_e": 0.86, "cell's_moment_μB": 0, "highest_filled_level": {"over_the_film's_valence_edge_eV": 1.04, "share_on_the_guest": 0.52}, "film's_strain_energy_eV": 1.24, "atoms_within_3.6_Å_of_the_guest_xyz": "O -1.65 -0.88 -1.43; O 1.22 1.72 1.13; O 1.75 -0.96 1.70; O -0.97 -2.53 0.62; O 0.47 2.56 -1.31; Si 1.90 0.59 2.17; Si -1.35 -2.42 -1.00; Si -1.59 0.23 -2.62; O -1.99 1.62 -1.83; O -0.10 0.50 -3.19; Si 1.26 2.99 0.08; O -0.10 -2.96 -1.80; Hf 1.11 -2.87 1.75"}, "hops": [{"top_eV": 2.55, "neighbours_at_the_top_Å": "O 2.36, O 2.40, O 2.62", "next_site_eV": 1.13, "neighbours_there_Å": "O 2.55, O 2.55, O 2.58, Hf 3.07", "guest_moves_Å": 5.4, "film's_largest_move_Å": 0.7, "lesser_sites_passed": 2}, {"top_eV": 1.91, "neighbours_at_the_top_Å": "O 2.15, O 2.48, O 2.59, Hf 2.93", "next_site_eV": 0.33, "neighbours_there_Å": "O 2.54, O 2.57, O 2.66", "guest_moves_Å": 4.5, "film's_largest_move_Å": 0.6, "lesser_sites_passed": 1}, {"top_eV": 1.05, "neighbours_at_the_top_Å": "O 2.27, O 2.58", "next_site_eV": 0.0, "neighbours_there_Å": "O 2.39", "guest_moves_Å": 3.6, "film's_largest_move_Å": 0.3}], "film's_bonds_changed_at_the_end": "none", "lasting_change_in_the_film_eV": 0.0}}, "cell 3": {"search": "6 paths that a learned potential proposed, 355 pulls and 10 bands met 51 sites and 16 converged saddles, in 10,601 force calls, of which the last 4,866 gained little or nothing.", "barrier_eV": {"r²SCAN": 2.94, "r²SCAN+rVV10": 2.94, "PBEsol": 2.72, "HSE06": 2.96, "DD-PBE0": 3.02}, "r²SCAN": {"lowest_site": {"film's_bonds_changed": {"broken": {"Hf–O": 1}}, "neighbours_Å": "O 2.27, O 2.38, O 2.53, Hf 3.18", "guest's_Bader_charge_e": 0.89, "cell's_moment_μB": 0, "highest_filled_level": {"over_the_film's_valence_edge_eV": 0.64, "share_on_the_guest": 0.48}, "film's_strain_energy_eV": 0.91, "atoms_within_3.6_Å_of_the_guest_xyz": "O -0.57 1.21 1.84; O 1.82 1.39 0.64; O 0.56 -1.99 1.47; O -2.02 -1.49 1.51; O 0.03 2.55 -1.66; O 1.94 -0.07 -2.39; Hf -2.59 -1.70 -0.71; Si -0.90 -2.67 1.63; O -2.34 2.25 -0.64; O 3.31 -0.60 -0.22; Hf 0.95 2.47 2.12; Si 3.35 0.89 0.39; O -1.49 -2.08 -2.44"}, "highest_top": {"distance_from_the_lowest_site_Å": 9.9, "film's_bonds_changed_since_then": {"broken": {"Hf–O": 3}, "made": {"Hf–O": 2}}, "neighbours_Å": "O 2.26, O 2.36, Hf 2.84", "guest's_Bader_charge_e": 0.85, "cell's_moment_μB": 0, "highest_filled_level": {"over_the_film's_valence_edge_eV": 0.9, "share_on_the_guest": 0.43}, "film's_strain_energy_eV": 1.98, "atoms_within_3.6_Å_of_the_guest_xyz": "O -1.18 1.03 -1.63; O 0.35 -1.66 -1.65; O 1.72 -0.14 2.13; O -1.36 -0.35 2.36; Hf 0.13 0.88 2.70; O 1.97 -2.13 0.39; Hf -0.22 -0.18 -2.97; Si 2.73 -0.90 1.14; O 1.49 0.71 -2.71; Si -2.53 1.69 -1.00; O -3.17 0.52 -0.08; O 3.23 0.07 -0.02; Si 1.62 -2.64 -1.13"}, "hops": [{"top_eV": 2.15, "neighbours_at_the_top_Å": "O 2.36, O 2.40", "next_site_eV": 0.21, "neighbours_there_Å": "O 2.27, O 2.39", "guest_moves_Å": 5.3, "film's_largest_move_Å": 0.4}, {"top_eV": 0.95, "neighbours_at_the_top_Å": "O 2.38, O 2.51, O 2.62, O 2.66", "next_site_eV": 0.61, "neighbours_there_Å": "O 2.54, O 2.54, O 2.64", "guest_moves_Å": 3.1, "film's_largest_move_Å": 0.6}, {"top_eV": 1.23, "top_is": "a site with next to no barrier beside it", "neighbours_at_the_top_Å": "O 2.44, O 2.47", "next_site_eV": 0.84, "neighbours_there_Å": "O 2.38, O 2.45", "guest_moves_Å": 3.8, "film's_largest_move_Å": 0.6, "lesser_sites_passed": 1}, {"top_eV": 1.29, "neighbours_at_the_top_Å": "O 2.37, O 2.52, O 2.56, O 2.68", "next_site_eV": 0.58, "neighbours_there_Å": "O 2.26, O 2.36, Hf 3.08", "guest_moves_Å": 6.6, "film's_largest_move_Å": 1.0, "lesser_sites_passed": 2}, {"top_eV": 1.39, "neighbours_at_the_top_Å": "O 2.25, O 2.55, Hf 3.02", "next_site_eV": 0.8, "neighbours_there_Å": "O 2.49, O 2.51, O 2.55, Hf 3.31", "guest_moves_Å": 3.2, "film's_largest_move_Å": 0.8}, {"top_eV": 2.94, "neighbours_at_the_top_Å": "O 2.26, O 2.36, Hf 2.84", "next_site_eV": 0.0, "neighbours_there_Å": "O 2.27, O 2.38, O 2.53, Hf 3.18", "guest_moves_Å": 4.4, "film's_largest_move_Å": 0.9}], "film's_bonds_changed_at_the_end": "none", "lasting_change_in_the_film_eV": 0.0}}}, "run_times": ["further relaxations at one charge, in r²SCAN at the searches' cutoff, in our DFT code, 3 runs (109 atoms): 55 to 64 s each on one H100.", "a stretch of the search for hops, in r²SCAN at the searches' cutoff, in our DFT code, 5 runs (109 atoms): 357 to 820 s each on one H100.", "searches for saddles and their ends with a learned potential, and not DFT, 4 runs (109 atoms): 458 to 597 s each on one shared H100.", "saddles from proposed paths, in r²SCAN at the searches' cutoff, in our DFT code, 2 runs (109 atoms): 82 to 271 s each on one H100.", "single points in r²SCAN, with the search for lower states, in our DFT code, 9 runs (108 to 109 atoms): 119 to 957 s each on 8 vCPUs (AMD EPYC 9755).", "single points in r²SCAN, then r²SCAN+rVV10, then PBEsol, with the search for lower states, in our DFT code, 7 runs (109 atoms): 146 to 262 s each on 8 vCPUs (AMD EPYC 9755).", "single points in HSE06, then DD-PBE0, with the search for lower states, in our DFT code, 6 runs (109 atoms): 17 to 25 s each on one H100.", "relaxations of the film with the guest taken out, in r²SCAN at the searches' cutoff, in our DFT code, 3 runs (108 atoms): 252 to 316 s each on 4 vCPUs (AMD EPYC 9755).", "single points in HSE06, then DD-PBE0, with the search for lower states, in our DFT code (109 atoms): 348 s on 16 vCPUs (Intel Xeon 6975P-C).", "bands that could complete a lower chain, in r²SCAN at the searches' cutoff, in our DFT code (109 atoms): 29 s on one H100."]}